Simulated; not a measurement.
{"formula": "Tl2PbZrSe4", "space_group": "C2/c", "property": "Seebeck coefficient against doping and temperature", "of": {"carriers": "holes"}, "method": {"name": "Boltzmann equation at a constant relaxation time, on r²SCAN's bands with spin–orbit coupling and without rVV10", "program": "The DFT code and BoltzTraP2 26.3.1", "known_error": "In our tests on 18 doped crystals with gaps under 1 eV in r²SCAN, it missed 76 measured coefficients by 24 μV/K in the median, and nine in ten by under 100."}, "notes": ["BoltzTraP2 interpolated the bands from 199 k-points that symmetry leaves distinct, and misses further points near the edges by about 4 meV.", "The undoped values hang on the gap, and the coefficient above all on the assumption that electrons and holes have the same relaxation time. At 300 and 600 K they hold only for a perfect crystal, since a real one's defects can outnumber so few carriers. At 300 K the coefficient can be tens of μV/K off, since the sums count no state over 18 kT from the Fermi level.", "Each mass is that of one parabolic band with as many holes and the same conductivity or Seebeck coefficient. Those are of the holes alone, and count the undoped crystal's own among them.", "The values without an axis are for grains of all orientations side by side. In so low a symmetry the axes are the conductivity's principal ones, which are found anew at each doping and temperature.", "While one sign of carrier conducts, the coefficient depends on how the relaxation time changes with energy, and not on its length. The second set of values has scattering in proportion to the density of states, which in doped crystals missed measurements by more, nearly always falling short, and sometimes had the wrong sign.", "Doping only moves the Fermi level in the static crystal's bands, which is crude at 10²¹ per cm³. Phonon drag and polarons are left out, and whether the crystal can be so doped or so heated isn't calculated.", "The remaining notes are on the crystal's structure and ground state.", "Without spin–orbit coupling, the gap in r²SCAN+rVV10 of a compound of Pb, Bi or Po can be far wider than the real one, as it is in PbTe and Bi₂Te₃.", "With spin–orbit coupling a gap in r²SCAN+rVV10 is usually too narrow, so it needn't be nearer the real one than the gap without."], "caution": "Some of these results are doubtful; see the notes after them.", "values": {"net_doping_per_cm3": [1e+18, 1e+19, 1e+20, 1e+21], "seebeck_coefficient_microvolt_per_K": {"300 K": [349, 165, 46, null], "600 K": [439, 248, 95, null], "900 K": [343, 305, 143, null]}, "seebeck_coefficient_with_scattering_by_density_of_states_microvolt_per_K": {"300 K": [300, 124, 18, null], "600 K": [384, 194, 38, null], "900 K": [326, 238, 64, null]}, "seebeck_coefficient_by_axis_microvolt_per_K": {"best conducting": {"300 K": [349, 165, 46, null], "600 K": [439, 248, 96, null], "900 K": [371, 306, 143, null]}, "second": {"300 K": [349, 165, 43, null], "600 K": [436, 244, 85, null], "900 K": [330, 297, 131, null]}, "third": {"300 K": [350, 166, 48, null], "600 K": [441, 251, 102, null], "900 K": [301, 314, 156, null]}}, "conductivity_over_relaxation_time_1e18_per_ohm_m_s": {"300 K": [0.09, 0.88, 7.5, null], "600 K": [0.084, 0.82, 7.1, null], "900 K": [0.11, 0.74, 6.4, null]}, "conductivity_over_relaxation_time_by_axis_1e18_per_ohm_m_s": {"best conducting": {"300 K": [0.14, 1.4, 12, null], "600 K": [0.13, 1.3, 11, null], "900 K": [0.17, 1.2, 9.9, null]}, "second": {"300 K": [0.071, 0.7, 5.9, null], "600 K": [0.066, 0.65, 5.4, null], "900 K": [0.086, 0.57, 4.7, null]}, "third": {"300 K": [0.059, 0.58, 5.1, null], "600 K": [0.056, 0.55, 4.9, null], "900 K": [0.08, 0.51, 4.6, null]}}, "undoped_seebeck_coefficient_microvolt_per_K": {"300 K": 122, "600 K": 87, "900 K": 118}, "undoped_seebeck_coefficient_with_scattering_by_density_of_states_microvolt_per_K": {"300 K": 285, "600 K": 188, "900 K": 185}, "undoped_seebeck_coefficient_by_axis_microvolt_per_K": {"best conducting": {"300 K": 175, "600 K": 120, "900 K": 151}, "second": {"300 K": 75, "600 K": 72, "900 K": 100}, "third": {"300 K": 74, "600 K": 41, "900 K": 75}}, "undoped_conductivity_over_relaxation_time_1e18_per_ohm_m_s": {"300 K": 3.9e-06, "600 K": 0.0052, "900 K": 0.075}, "undoped_conductivity_over_relaxation_time_by_axis_1e18_per_ohm_m_s": {"best conducting": {"300 K": 5.5e-06, "600 K": 0.0074, "900 K": 0.11}, "second": {"300 K": 3.2e-06, "600 K": 0.0042, "900 K": 0.059}, "third": {"300 K": 3e-06, "600 K": 0.004, "900 K": 0.059}}, "undoped_carriers_of_each_sign_per_cm3": {"300 K": 24000000000000.0, "600 K": 3.5e+16, "900 K": 6.2e+17}, "fermi_level_below_the_valence_band_top_eV": {"300 K": [-0.04, 0.04, 0.22, null], "600 K": [-0.14, -0.01, 0.2, null], "900 K": [-0.24, -0.07, 0.17, null]}, "conductivity_mass_in_electron_masses": {"300 K": [0.31, 0.32, 0.37, null], "600 K": [0.34, 0.34, 0.4, null], "900 K": [0.38, 0.38, 0.44, null]}, "seebeck_mass_in_electron_masses": {"300 K": [0.32, 0.33, 0.33, null], "600 K": [0.33, 0.33, 0.36, null], "900 K": [0.36, 0.36, 0.41, null]}, "highest_power_factor_over_relaxation_time_1e10_W_per_m_K2_s": {"300 K": 3.3, "600 K": 8.4, "900 K": 15}, "doping_at_that_power_factor_per_cm3": {"300 K": 4e+20, "600 K": 4e+20, "900 K": 4e+20}, "seebeck_coefficient_at_that_power_factor_microvolt_per_K": {"300 K": 39, "600 K": 64, "900 K": 91}, "with_a_coefficient_of_at_least_100_microvolt_per_K": {"highest_power_factor_over_relaxation_time_1e10_W_per_m_K2_s": {"300 K": 2.5, "600 K": 6.6, "900 K": 15}, "doping_at_that_power_factor_per_cm3": {"300 K": 2e+19, "600 K": 5e+19, "900 K": 3e+20}, "seebeck_coefficient_at_that_power_factor_microvolt_per_K": {"300 K": 136, "600 K": 136, "900 K": 100}}, "gap_of_these_bands_eV": 0.64}, "structure": {"cell": {"a": 15.898, "b": 8.495, "c": 7.043, "beta": 109.02}, "sites": [["Tl", "8f", 0.2482, 0.1258, 0.2303], ["Pb", "4e", 0, 0.8772, 0.25], ["Zr", "4e", 0, 0.3761, 0.25], ["Se", "8f", 0.1002, 0.3954, 0.0032], ["Se", "8f", 0.1091, 0.1554, 0.4685]], "relaxed_in": "r²SCAN+rVV10", "starting_structure": "a measured one from the Crystallography Open Database"}, "ground_state": {"method": "r²SCAN+rVV10", "program": "dft", "energy_above_hull_meV_per_atom": 0, "magnetic_order": "none"}, "notes_on_the_results": {"notes": ["The undoped crystal's own electrons and holes change the coefficient by 10 μV/K or more up to 10¹⁸ per cm³ at 900 K, and the second set's often at heavier doping and lower temperature too. Those values hang on the gap, and on giving electrons and holes the same relaxation time. r²SCAN usually makes a gap too narrow. HSE06 gives these bands a gap of 0.82 eV.", "The bands have a gap of 0.64 eV, against a gap of 0.91 eV without spin–orbit coupling.", "Within 0.3 eV of their top, the valence bands have maxima at the zone-boundary point k = (1, 0, 0) (one valley). Here k is in the reciprocal axes of the conventional cell. Valleys with a barrier of under 15 meV between them count as one.", "A null Seebeck coefficient at one doping is where the Fermi level would lie over 0.5 eV beyond the gap, which wasn't calculated.", "The highest power factor is sought among the dopings of 10¹⁷ to 10²¹ per cm³ that give the coefficient the carriers' own sign, and leave the Fermi level within 0.5 eV of the gap. At 300, 600 and 900 K its coefficient is under 100 μV/K in size, so the carriers' own conduction of heat would leave a poor thermoelectric."]}, "run_times": {"this_property": ["r²SCAN single point, 2 runs (16 atoms): 8 s (24 k-points) and 53 s (100 k-points) on 4 vCPUs.", "r²SCAN single point with band energies, 2 runs (16 atoms, 24 k-points): 34 s (bands at 27 k-points) and 35 s (bands at 77 k-points) on 4 vCPUs.", "r²SCAN+SOC single point with band energies, 3 runs (16 atoms, 24 k-points): from 1.7 min (bands at 33 k-points) to 2.5 min (bands at 132 k-points) on 16 vCPUs (Intel Xeon), summing to 6.6 min.", "BoltzTraP2, band interpolation and Boltzmann transport (16 atoms, 11 bands, 199 irreducible k-points): 3 s on 4 vCPUs (AMD EPYC).", "BoltzTraP2, band interpolation and search for valleys (16 atoms, 11 bands, 199 irreducible k-points): 2 s on 4 vCPUs (AMD EPYC).", "Together these used 1.9 vCPU-hours."]}}